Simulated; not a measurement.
{"formula": "Li3CoMnO6", "space_group": "C2", "property": "refractive index and optical absorption", "method": {"name": "r²SCAN+U by independent particles, moved to HSE06's gap, without excitons, local fields, phonons or spin–orbit coupling", "program": "dft", "known_error": "We have no test on magnets, and in our tests on 54 other crystals with direct gaps over 1.2 eV, it missed the refractive index measured below the gap by 3% on average."}, "notes": ["HSE06 can hold up moments and open a false gap in a compound that is really a metal, as many with one d electron or a mixed valence are.", "The onsets share the error of HSE06's gap. In our tests on 44 magnetic insulators of 3d metals, HSE06 missed the measured gap, mostly an edge of absorption, by 0.7 eV on average, and was usually too wide.", "Coordinates of k are in the reciprocal axes of the conventional cell.", "The remaining notes are on the crystal's structure and ground state.", "In our tests on oxides, the gap in r²SCAN with a U missed measured ones by 0.5 eV on average, and was about as often too wide as too narrow.", "r²SCAN+U can choose the wrong magnetic order, or give one to a crystal that really has none."], "caution": "Some of these results are doubtful; see the notes after them.", "structure": {"cell": {"a": 4.922, "b": 8.387, "c": 5.053, "beta": 108.66}, "sites": [["Li", "2a", 0, 0, 0], ["Li", "2a", 0, 0.3237, 0], ["Li", "2b", 0, 0.8407, 0.5], ["Co", "2b", 0, 0.1764, 0.5], ["Mn", "2b", 0, 0.5156, 0.5], ["O", "4c", 0.2032, 0.3465, 0.7162], ["O", "4c", 0.2368, 0.1653, 0.2814], ["O", "4c", 0.2435, 0.0266, 0.7111]], "relaxed_in": "r²SCAN+U (U = 2.3 eV on Co and 1.7 eV on Mn)", "starting_structure": "a calculated one from the Open Quantum Materials Database"}, "values": {"refractive_index_at_long_wavelengths": 2.63, "electronic_permittivity": 6.93, "refractive_index_at_589_nm": 3.23, "refractive_index_at_589_nm_by_polarisation": {"perpendicular to the ab plane": 2.62, "along a": 3.52, "along b": 3.51}, "birefringence_at_long_wavelengths": 0.396, "birefringence_at_589_nm": 0.895, "abbe_number": null, "onset_of_direct_absorption_at_1_per_μm_eV": 1.81, "onset_above_band_gap_eV": 0.05, "onset_of_direct_absorption_at_10_per_μm_eV": 2.04, "direct_absorption_at_589_nm_per_μm": 12, "efficiency_of_an_ideal_solar_cell_0.5_μm_thick_by_direct_absorption_percent": 25.9}, "ground_state": {"method": "r²SCAN+U", "program": "dft", "energy_above_hull_meV_per_atom": 136, "magnetic_order": "ferrimagnetic", "kind_of_order_is_decided_in_this_method": false}, "notes_on_the_results": {"notes": ["Every transition is moved up by 1.16 eV, which makes the least direct gap 1.80 eV, as in HSE06. The band gap in HSE06 is 1.76 eV, and without phonons nothing is absorbed between the two.", "The transition across r²SCAN+U's least direct gap, at a point near k = (0.32, 1, −0.34), is weak: its Kane energy 2|p|²/m is 0.09 eV, as a mean over polarisations. No transition at that point up to 3.0 eV higher has a mean Kane energy of 1 eV.", "Some polarisation reaches 1 per μm at 1.80 eV, and at 2.01 eV all of them do, a spread of 0.21 eV. The first polarisation lies at 38° from a and the last at 30° from c, 79° apart.", "Up to 9 eV, the mean ε₂, smoothed by 0.1 eV, has peaks of 5.6 at 2.4 eV, 8.9 at 3.7 eV, 8.2 at 5.5 eV and 6.1 at 6.8 eV.", "Light of 589 nm lies above the direct gap, so the index there is the real part of a complex one, which we haven't tested and which can change fast with the wavelength. The mean index doesn't rise from 656 nm to 486, where it is 3.25 and 2.72, so it has no Abbe number.", "Sunlight (AM1.5G) offers 20.8 mA/cm² above the band gap of 1.76 eV, of which a film 500 nm thick on a mirror, with no reflection at its front, absorbs 19.3. With only the radiative loss of a perfect absorber with that gap, a film's efficiency would be 25.9%. That is as uncertain as the absorption near the edge.", "The shift exceeds the gap that it corrects, so the strength of the absorption near the edge is uncertain. Where that absorption is strong, the index is uncertain too, even at long wavelengths. In a magnet one shift for all transitions is crude, and those within an ion's own shell, which colour many such crystals, are missing.", "The remaining notes are on the crystal's structure and ground state.", "The magnetic order is undecided, since the lowest states are too close to rank with confidence.", "The gap depends on the order: in r²SCAN+U and on the same k-points, another state, with opposed spins and no net moment, has a gap that is 0.24 eV wider."]}, "run_times": {"this_property": ["HSE06 single point with band energies (11 atoms, 84 k-points, bands at 7 k-points, spin-polarised): 20 s on 16 vCPUs (AMD EPYC).", "r²SCAN+U single point with independent-particle optics (11 atoms, 8×8×8 k-mesh, 75 bands, k·p interpolation between the k-points, spin-polarised): 89 s on 16 vCPUs (Intel Xeon).", "r²SCAN+U single point with independent-particle optics (11 atoms, 8×8×8 k-mesh, 1 k-point for the optics, 24 empty bands, spin-polarised): 79 s on 16 vCPUs (Intel Xeon).", "Together these used 50 vCPU-minutes."]}}